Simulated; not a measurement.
{"material": "amorphous AlYO₃ on Si", "family": "amorphous insulators on silicon, germanium and other cubic channels", "design": {"channel": "Si", "host": "Y", "guest": "Al", "share": 0.5, "nitrogen": 0}, "what": "one periodic stack of amorphous AlYO₃ and Si(001), with two interfaces", "formula": "Al24Y24O88Si88", "method": "A stack is periodic, with two abrupt interfaces on Si(001), and has no native oxide, interlayer, hydrogen or fixed charge. The insulator has just enough extra anions to take the electrons of the faces' cut bonds. The insulator was melted and quenched between the faces by the learned potential PET-MAD, with every mass set to 25 u, under restraints that keep the channel whole, its back bonds free of anions, the anions apart and the film unpolarised. Then r²SCAN relaxed it for up to about eight steps at one k-point, with the channel's inner planes held, and lined up the two sides by the potentials at their atoms. The insulator's edges are medians over 6 cells of the glass alone, which PET-MAD quenched and r²SCAN relaxed. They are from PBE0 with 1/ε∞ of exact exchange, in one snapshot of PET-MAD's zero-point and 300 K vibrations. The channel's edges are HSE06's at r²SCAN's lattice, with the valence edge raised as spin–orbit coupling raises r²SCAN's. The code is our DFT code, but for the channel's lattice and spin–orbit shift and the glass's ε∞, which are VASP's.", "check_against_measurements": {"summary": "This method failed its check, against internal photoemission from one group on 12 channels and photoemission from seven groups on silicon. Between channels, a change in the insulator's conduction edge over the channel's valence edge was 0.68 eV off (root mean square), where 0.5 was allowed and predicting no change gives 0.70. A change of insulator was 0.69 eV off for electrons, against 0.64, and 0.87 for holes, against 0.92. Without silica, both were about twice as far off as predicting no change. Against internal photoemission, the conduction edges of insulators other than silica lay 0.5 eV too low on silicon, on average, and 0.5 eV too high on germanium. Barriers for holes were 0.7 eV too high on average, and Al₂O₃'s and HfO₂'s on silicon 0.9 to 2.3 eV too high. Nine of the alloy channels weren't compared, SiGe among them. The channel's gap, which the barrier for electrons subtracts, is unchecked, as are the density, the permittivity and the bonds.", "properties": {}}, "caveats": ["The potential feels no long-range field, and it sets where the ions near the interface end up, and so the interface's dipole. Melting eight pairs again in r²SCAN moved their mean barriers by up to 0.7 eV, and the standard errors leave that out.", "A stack has a gap if r²SCAN gives it over 0.3 eV at its one k-point. The others are averaged in, and the mean is unsound if they are the majority.", "By our own rule, a cell is partly crystallised if its cations' strongest Bragg peak is over half a perfect crystal's. Glassy ones have 0.15 to 0.4 of it, and some lie between.", "The hybrid's gaps of these glasses can miss those of real films by about 2 eV either way. Silica's is 9.9 eV against a measured 8.9 (Afanas'ev and Stesmans, 2000)."], "against_photoemission": "This very pair wasn't compared. In the check's Al₂O₃ on Si, the insulator's conduction edge over the channel's valence edge is 1.37 eV below the median of 4 series of measurements (whose values span 0.6 eV), and the barrier for holes is 1.87 eV above the median of 6 series of measurements (whose values span 1.0 eV). In the check's Al₂Hf₂O₇ on Si, the insulator's conduction edge over the channel's valence edge is 0.76 eV below one group's measured value, and the barrier for holes is 1.77 eV above one group's measured value. In the check's AlLaO₃ on Si, the insulator's conduction edge over the channel's valence edge is within 0.1 eV of one group's measured value, and the barrier for holes is 0.36 eV above what follows from that group's gap of the insulator. In the check's Y₂O₃ on Si, the insulator's conduction edge over the channel's valence edge is 0.13 eV below the median of 2 series of measurements (whose values span 0.4 eV), and the barrier for holes is 0.14 eV below the median of 2 series of measurements (whose values span 0.8 eV). This design may miss by another amount.", "this_stack": {"electron_barrier_ev": 1.055, "hole_barrier_ev": 4.246, "r2scan_gap_at_one_k_point_ev": 1.259}, "mean_of_all_stacks": {"electron_barrier_ev": 1.687, "hole_barrier_ev": 3.614, "percent_with_a_gap": 100.0}, "partly_crystallised": false, "strongest_bragg_peak_of_the_cations": 0.194, "mean_atom_of_the_channel_faces": {"bonds_to_insulator_anions": 2.0, "bonds_to_insulator_cations": 0.0, "bonds_along_the_face": 0.0, "share_with_under_four_bonds": 0.0}, "largest_force_left_ev_angstrom": 0.07, "quench_ps": 14.4, "structure_from_learned_potential": {"lattice_angstrom": [[10.88, 0.0, 0.0], [0.0, 10.88, 0.0], [0.0, 0.0, 31.565]], "sites_fractional": [["Si", 0.9758, 0.9802, 0.4317], ["Si", 0.2641, 0.2765, 0.4281], ["Si", 0.0016, 0.4863, 0.433], ["Si", 0.2692, 0.7792, 0.4347], ["Si", 0.4738, 0.9908, 0.4313], ["Si", 0.7827, 0.2742, 0.4293], ["Si", 0.468, 0.4861, 0.4355], ["Si", 0.7602, 0.7792, 0.4348], ["Si", 0.1306, 0.3853, 0.384], ["Si", 0.371, 0.1296, 0.3873], ["Si", 0.1257, 0.8785, 0.3897], ["Si", 0.3732, 0.6317, 0.3905], ["Si", 0.6225, 0.3809, 0.3936], ["Si", 0.8784, 0.1267, 0.3864], ["Si", 0.6212, 0.8811, 0.3892], ["Si", 0.8751, 0.6307, 0.3941], ["Si", 0.0046, 0.2524, 0.3439], ["Si", 0.2478, 0.0024, 0.3448], ["Si", 0.0005, 0.7488, 0.347], ["Si", 0.2555, 0.5095, 0.3436], ["Si", 0.5042, 0.2523, 0.3465], ["Si", 0.7481, 0.0013, 0.3449], ["Si", 0.5018, 0.7511, 0.3459], ["Si", 0.751, 0.5032, 0.3483], ["Si", 0.125, 0.125, 0.3016], ["Si", 0.375, 0.375, 0.3016], ["Si", 0.125, 0.625, 0.3016], ["Si", 0.375, 0.875, 0.3016], ["Si", 0.625, 0.125, 0.3016], ["Si", 0.875, 0.375, 0.3016], ["Si", 0.625, 0.625, 0.3016], ["Si", 0.875, 0.875, 0.3016], ["Si", 0.0, 0.0, 0.2585], ["Si", 0.25, 0.25, 0.2585], ["Si", 0.0, 0.5, 0.2585], ["Si", 0.25, 0.75, 0.2585], ["Si", 0.5, 0.0, 0.2585], ["Si", 0.75, 0.25, 0.2585], ["Si", 0.5, 0.5, 0.2585], ["Si", 0.75, 0.75, 0.2585], ["Si", 0.125, 0.375, 0.2154], ["Si", 0.375, 0.125, 0.2154], ["Si", 0.125, 0.875, 0.2154], ["Si", 0.375, 0.625, 0.2154], ["Si", 0.625, 0.375, 0.2154], ["Si", 0.875, 0.125, 0.2154], ["Si", 0.625, 0.875, 0.2154], ["Si", 0.875, 0.625, 0.2154], ["Si", 0.0, 0.25, 0.1723], ["Si", 0.25, 0.0, 0.1723], ["Si", 0.0, 0.75, 0.1723], ["Si", 0.25, 0.5, 0.1723], ["Si", 0.5, 0.25, 0.1723], ["Si", 0.75, 0.0, 0.1723], ["Si", 0.5, 0.75, 0.1723], ["Si", 0.75, 0.5, 0.1723], ["Si", 0.125, 0.125, 0.1292], ["Si", 0.375, 0.375, 0.1292], ["Si", 0.125, 0.625, 0.1292], ["Si", 0.375, 0.875, 0.1292], ["Si", 0.625, 0.125, 0.1292], ["Si", 0.875, 0.375, 0.1292], ["Si", 0.625, 0.625, 0.1292], ["Si", 0.875, 0.875, 0.1292], ["Si", 0.0035, 0.9985, 0.0847], ["Si", 0.2487, 0.2515, 0.0849], ["Si", 0.9933, 0.5064, 0.0855], ["Si", 0.2491, 0.7523, 0.0852], ["Si", 0.5006, 0.9989, 0.0873], ["Si", 0.7544, 0.2472, 0.0874], ["Si", 0.4979, 0.5027, 0.0861], ["Si", 0.7502, 0.749, 0.0828], ["Si", 0.1184, 0.3809, 0.044], ["Si", 0.3796, 0.1236, 0.0439], ["Si", 0.1301, 0.8786, 0.0395], ["Si", 0.373, 0.6255, 0.0416], ["Si", 0.6262, 0.373, 0.047], ["Si", 0.8834, 0.1296, 0.0426], ["Si", 0.6208, 0.8778, 0.0415], ["Si", 0.8744, 0.6265, 0.036], ["Si", 0.9855, 0.2766, 0.9973], ["Si", 0.2787, 0.9897, 0.997], ["Si", 0.0288, 0.7348, 0.9943], ["Si", 0.2261, 0.5162, 0.9999], ["Si", 0.5223, 0.2331, 0.0026], ["Si", 0.7325, 0.0277, 0.0036], ["Si", 0.4751, 0.7717, 0.9979], ["Si", 0.7587, 0.4679, 0.9986], ["Y", 0.2435, 0.2421, 0.9247], ["Al", 0.0241, 0.5039, 0.6196], ["O", 0.5561, 0.6109, 0.879], ["O", 0.4308, 0.8724, 0.5698], ["O", 0.4195, 0.0287, 0.6427], ["O", 0.527, 0.064, 0.4712], ["Al", 0.8834, 0.056, 0.6757], ["Y", 0.6348, 0.285, 0.628], ["O", 0.4261, 0.7815, 0.7191], ["O", 0.6582, 0.0323, 0.7994], ["O", 0.9269, 0.1467, 0.8107], ["O", 0.1957, 0.258, 0.6279], ["O", 0.2368, 0.9078, 0.7188], ["O", 0.4952, 0.5529, 0.4803], ["Al", 0.6297, 0.4956, 0.8521], ["O", 0.9083, 0.0007, 0.882], ["Al", 0.529, 0.5242, 0.5335], ["Y", 0.8816, 0.3495, 0.8055], ["O", 0.6426, 0.1457, 0.987], ["O", 0.3954, 0.1629, 0.8677], ["O", 0.2826, 0.4498, 0.9582], ["Al", 0.3815, 0.9219, 0.744], ["Y", 0.2066, 0.5633, 0.5253], ["O", 0.7243, 0.3416, 0.7529], ["O", 0.2505, 0.0659, 0.9551], ["O", 0.3094, 0.2462, 0.7024], ["O", 0.0067, 0.5106, 0.8018], ["O", 0.0543, 0.623, 0.8722], ["O", 0.2868, 0.7667, 0.6361], ["O", 0.396, 0.6101, 0.5574], ["O", 0.7279, 0.8277, 0.7345], ["O", 0.884, 0.7582, 0.8345], ["O", 0.7451, 0.4157, 0.6627], ["O", 0.8699, 0.2822, 0.875], ["Al", 0.5492, 0.7593, 0.8994], ["O", 0.4311, 0.8424, 0.8744], ["Al", 0.2751, 0.7506, 0.6911], ["O", 0.861, 0.1076, 0.7278], ["O", 0.9938, 0.9166, 0.5739], ["O", 0.7856, 0.5099, 0.8391], ["Y", 0.6316, 0.1578, 0.518], ["O", 0.1633, 0.5249, 0.5931], ["Al", 0.1849, 0.2128, 0.575], ["O", 0.1207, 0.1852, 0.868], ["Y", 0.722, 0.2789, 0.9228], ["O", 0.0064, 0.9507, 0.6737], ["O", 0.1871, 0.7566, 0.5615], ["Y", 0.0984, 0.2425, 0.6887], ["Al", 0.3929, 0.0246, 0.5879], ["O", 0.8732, 0.8772, 0.444], ["O", 0.7883, 0.9665, 0.9617], ["O", 0.0285, 0.2161, 0.5573], ["O", 0.456, 0.3701, 0.6158], ["O", 0.9082, 0.4168, 0.597], ["Y", 0.7524, 0.6045, 0.6174], ["O", 0.0854, 0.4463, 0.6689], ["O", 0.3737, 0.9415, 0.7989], ["Al", 0.3154, 0.829, 0.8363], ["Al", 0.7643, 0.9771, 0.9082], ["Al", 0.0761, 0.884, 0.7191], ["O", 0.6948, 0.7445, 0.4781], ["O", 0.0599, 0.2471, 0.955], ["Al", 0.4245, 0.1371, 0.6838], ["O", 0.9605, 0.3515, 0.7322], ["O", 0.242, 0.0576, 0.5667], ["Y", 0.0013, 0.2394, 0.4886], ["Y", 0.6584, 0.1315, 0.7398], ["O", 0.1818, 0.2237, 0.4662], ["Al", 0.9853, 0.0902, 0.7643], ["Al", 0.8238, 0.4155, 0.7107], ["Y", 0.1967, 0.5222, 0.8372], ["O", 0.2873, 0.5875, 0.6988], ["O", 0.3299, 0.4087, 0.8734], ["Al", 0.5961, 0.4366, 0.7608], ["O", 0.6758, 0.4751, 0.9554], ["Y", 0.8045, 0.8921, 0.7938], ["O", 0.9951, 0.7946, 0.9498], ["Al", 0.9133, 0.258, 0.5954], ["Y", 0.0282, 0.8265, 0.8845], ["Y", 0.6021, 0.8651, 0.6667], ["Y", 0.0736, 0.7979, 0.6223], ["Al", 0.4253, 0.303, 0.5653], ["O", 0.8999, 0.3711, 0.4397], ["O", 0.2754, 0.3264, 0.5491], ["O", 0.6485, 0.6002, 0.5587], ["O", 0.3014, 0.6819, 0.8127], ["Y", 0.0718, 0.5425, 0.7305], ["O", 0.5147, 0.7082, 0.9524], ["O", 0.7393, 0.0131, 0.6577], ["O", 0.8589, 0.3579, 0.9821], ["O", 0.3731, 0.8852, 0.4482], ["Y", 0.8083, 0.9819, 0.5878], ["O", 0.5673, 0.2133, 0.6846], ["Al", 0.9225, 0.6045, 0.8391], ["O", 0.1004, 0.7333, 0.7003], ["O", 0.5797, 0.3636, 0.8823], ["Y", 0.6117, 0.7993, 0.5371], ["O", 0.4787, 0.0339, 0.7244], ["O", 0.376, 0.2489, 0.7951], ["O", 0.6721, 0.1046, 0.896], ["O", 0.0638, 0.4856, 0.4806], ["O", 0.1822, 0.9091, 0.8499], ["O", 0.5473, 0.3628, 0.5362], ["O", 0.9395, 0.18, 0.645], ["O", 0.1302, 0.1452, 0.7544], ["Y", 0.135, 0.9212, 0.5254], ["O", 0.1298, 0.6242, 0.9857], ["Y", 0.4043, 0.6052, 0.7557], ["Al", 0.338, 0.3322, 0.7499], ["O", 0.9926, 0.9268, 0.7643], ["Y", 0.5361, 0.0176, 0.8553], ["O", 0.7842, 0.2169, 0.4775], ["O", 0.5335, 0.4321, 0.8119], ["O", 0.4729, 0.2899, 0.9581], ["O", 0.655, 0.6746, 0.6724], ["O", 0.6681, 0.8629, 0.8867], ["Al", 0.4393, 0.3146, 0.8457], ["Al", 0.9614, 0.1507, 0.8669], ["Al", 0.3369, 0.7455, 0.5831], ["O", 0.4638, 0.4186, 0.7316], ["O", 0.697, 0.9769, 0.5349], ["O", 0.9488, 0.6477, 0.6238], ["O", 0.4827, 0.1507, 0.5702], ["O", 0.6168, 0.5953, 0.7575], ["O", 0.6985, 0.8153, 0.6035], ["O", 0.2382, 0.4531, 0.7685], ["O", 0.365, 0.378, 0.4464], ["Al", 0.7206, 0.6689, 0.7232], ["O", 0.3757, 0.8781, 0.9852], ["O", 0.0217, 0.0316, 0.4784], ["Y", 0.239, 0.1038, 0.82], ["Y", 0.2879, 0.4446, 0.6422], ["Y", 0.4741, 0.4844, 0.9329], ["O", 0.2061, 0.7385, 0.4795], ["O", 0.8536, 0.5728, 0.7236], ["O", 0.769, 0.1935, 0.5809]]}, "structure_after_r2scan": {"lattice_angstrom": [[10.88, 0.0, 0.0], [0.0, 10.88, 0.0], [0.0, 0.0, 31.565]], "sites_fractional": [["Si", 0.9732, 0.9799, 0.4299], ["Si", 0.2628, 0.2767, 0.4288], ["Si", 0.9965, 0.4836, 0.4308], ["Si", 0.265, 0.779, 0.4328], ["Si", 0.4729, 0.9861, 0.4306], ["Si", 0.779, 0.2722, 0.4286], ["Si", 0.4649, 0.4879, 0.4358], ["Si", 0.7623, 0.7758, 0.433], ["Si", 0.1292, 0.3824, 0.384], ["Si", 0.3709, 0.1295, 0.3883], ["Si", 0.1236, 0.8799, 0.3884], ["Si", 0.3712, 0.6308, 0.3902], ["Si", 0.6194, 0.3815, 0.3941], ["Si", 0.8749, 0.1267, 0.3856], ["Si", 0.6206, 0.8783, 0.389], ["Si", 0.8749, 0.6294, 0.3927], ["Si", 0.0033, 0.2511, 0.3435], ["Si", 0.2487, 0.0035, 0.3446], ["Si", 0.0002, 0.7485, 0.3461], ["Si", 0.2542, 0.5073, 0.3435], ["Si", 0.5029, 0.2517, 0.3465], ["Si", 0.7465, 0.9991, 0.3444], ["Si", 0.5007, 0.7499, 0.3454], ["Si", 0.75, 0.5017, 0.3478], ["Si", 0.125, 0.125, 0.3016], ["Si", 0.375, 0.375, 0.3016], ["Si", 0.125, 0.625, 0.3016], ["Si", 0.375, 0.875, 0.3016], ["Si", 0.625, 0.125, 0.3016], ["Si", 0.875, 0.375, 0.3016], ["Si", 0.625, 0.625, 0.3016], ["Si", 0.875, 0.875, 0.3016], ["Si", 0.0, 0.0, 0.2585], ["Si", 0.25, 0.25, 0.2585], ["Si", 0.0, 0.5, 0.2585], ["Si", 0.25, 0.75, 0.2585], ["Si", 0.5, 0.0, 0.2585], ["Si", 0.75, 0.25, 0.2585], ["Si", 0.5, 0.5, 0.2585], ["Si", 0.75, 0.75, 0.2585], ["Si", 0.125, 0.375, 0.2154], ["Si", 0.375, 0.125, 0.2154], ["Si", 0.125, 0.875, 0.2154], ["Si", 0.375, 0.625, 0.2154], ["Si", 0.625, 0.375, 0.2154], ["Si", 0.875, 0.125, 0.2154], ["Si", 0.625, 0.875, 0.2154], ["Si", 0.875, 0.625, 0.2154], ["Si", 0.0, 0.25, 0.1723], ["Si", 0.25, 0.0, 0.1723], ["Si", 0.0, 0.75, 0.1723], ["Si", 0.25, 0.5, 0.1723], ["Si", 0.5, 0.25, 0.1723], ["Si", 0.75, 0.0, 0.1723], ["Si", 0.5, 0.75, 0.1723], ["Si", 0.75, 0.5, 0.1723], ["Si", 0.125, 0.125, 0.1292], ["Si", 0.375, 0.375, 0.1292], ["Si", 0.125, 0.625, 0.1292], ["Si", 0.375, 0.875, 0.1292], ["Si", 0.625, 0.125, 0.1292], ["Si", 0.875, 0.375, 0.1292], ["Si", 0.625, 0.625, 0.1292], ["Si", 0.875, 0.875, 0.1292], ["Si", 0.0048, 0.9959, 0.0849], ["Si", 0.2502, 0.2491, 0.0852], ["Si", 0.9948, 0.5037, 0.0855], ["Si", 0.2502, 0.7503, 0.0849], ["Si", 0.5024, 0.9957, 0.0873], ["Si", 0.7546, 0.246, 0.0877], ["Si", 0.4993, 0.5008, 0.0861], ["Si", 0.7511, 0.7468, 0.0829], ["Si", 0.1205, 0.3775, 0.0442], ["Si", 0.377, 0.1163, 0.0444], ["Si", 0.1272, 0.873, 0.0389], ["Si", 0.3743, 0.6214, 0.0411], ["Si", 0.623, 0.3671, 0.0469], ["Si", 0.8827, 0.1261, 0.0435], ["Si", 0.6207, 0.8726, 0.0408], ["Si", 0.872, 0.62, 0.0359], ["Si", 0.9866, 0.2709, 0.9988], ["Si", 0.278, 0.9807, 0.9975], ["Si", 0.0255, 0.7263, 0.995], ["Si", 0.2264, 0.5129, 0.9997], ["Si", 0.519, 0.2243, 0.0033], ["Si", 0.733, 0.0239, 0.0043], ["Si", 0.4753, 0.7655, 0.9968], ["Si", 0.758, 0.4583, 0.9991], ["Y", 0.2419, 0.2332, 0.9274], ["Al", 0.0082, 0.4885, 0.6188], ["O", 0.563, 0.5901, 0.8789], ["O", 0.4281, 0.8596, 0.566], ["O", 0.4227, 0.0127, 0.6394], ["O", 0.5277, 0.0524, 0.4718], ["Al", 0.89, 0.03, 0.6761], ["Y", 0.6378, 0.284, 0.628], ["O", 0.4241, 0.7644, 0.7156], ["O", 0.666, 0.0256, 0.7987], ["O", 0.9327, 0.1184, 0.8108], ["O", 0.1891, 0.2452, 0.627], ["O", 0.2378, 0.8943, 0.7142], ["O", 0.491, 0.5543, 0.4813], ["Al", 0.6375, 0.4712, 0.8542], ["O", 0.9144, 0.9754, 0.8806], ["Al", 0.5214, 0.5151, 0.5341], ["Y", 0.8828, 0.3235, 0.8056], ["O", 0.641, 0.1397, 0.9864], ["O", 0.4068, 0.1409, 0.8665], ["O", 0.2814, 0.4466, 0.9575], ["Al", 0.3802, 0.905, 0.7406], ["Y", 0.196, 0.5644, 0.5215], ["O", 0.7278, 0.3217, 0.7522], ["O", 0.2472, 0.056, 0.9553], ["O", 0.3115, 0.2182, 0.7018], ["O", 0.0116, 0.4822, 0.8024], ["O", 0.068, 0.5982, 0.8714], ["O", 0.2821, 0.7584, 0.6326], ["O", 0.3836, 0.5911, 0.5594], ["O", 0.7398, 0.8111, 0.7471], ["O", 0.8984, 0.7342, 0.8359], ["O", 0.7364, 0.4172, 0.6647], ["O", 0.8739, 0.2569, 0.8747], ["Al", 0.5576, 0.7402, 0.8977], ["O", 0.4444, 0.82, 0.8689], ["Al", 0.2774, 0.7314, 0.687], ["O", 0.8806, 0.0929, 0.7267], ["O", 0.9847, 0.8967, 0.5729], ["O", 0.7939, 0.4857, 0.8408], ["Y", 0.6341, 0.1454, 0.5175], ["O", 0.1387, 0.5238, 0.5886], ["Al", 0.1817, 0.1994, 0.5743], ["O", 0.1255, 0.1654, 0.8688], ["Y", 0.7287, 0.2603, 0.9242], ["O", 0.0035, 0.9169, 0.6721], ["O", 0.1841, 0.7501, 0.5584], ["Y", 0.098, 0.2302, 0.6879], ["Al", 0.3903, 0.0108, 0.5847], ["O", 0.8718, 0.8768, 0.4435], ["O", 0.7959, 0.9672, 0.9627], ["O", 0.0263, 0.2, 0.5558], ["O", 0.4558, 0.3554, 0.6149], ["O", 0.8986, 0.391, 0.5985], ["Y", 0.7365, 0.6046, 0.6205], ["O", 0.0836, 0.4349, 0.6663], ["O", 0.3744, 0.9237, 0.7952], ["Al", 0.3238, 0.8071, 0.8323], ["Al", 0.7729, 0.9583, 0.9093], ["Al", 0.0799, 0.8599, 0.7178], ["O", 0.7011, 0.7352, 0.4769], ["O", 0.0585, 0.2386, 0.956], ["Al", 0.4296, 0.1203, 0.6814], ["O", 0.9595, 0.3395, 0.7293], ["O", 0.2381, 0.045, 0.5654], ["Y", 0.0, 0.2364, 0.4871], ["Y", 0.6719, 0.1005, 0.7354], ["O", 0.1839, 0.2246, 0.4682], ["Al", 0.9994, 0.0705, 0.7644], ["Al", 0.8194, 0.4065, 0.7118], ["Y", 0.2062, 0.4991, 0.8347], ["O", 0.3029, 0.568, 0.689], ["O", 0.3359, 0.3897, 0.8735], ["Al", 0.5974, 0.4125, 0.7618], ["O", 0.6763, 0.4614, 0.9553], ["Y", 0.8221, 0.8859, 0.8019], ["O", 0.9884, 0.7805, 0.9494], ["Al", 0.9123, 0.234, 0.5949], ["Y", 0.0405, 0.8007, 0.8853], ["Y", 0.5841, 0.8593, 0.6645], ["Y", 0.0692, 0.7743, 0.619], ["Al", 0.4259, 0.2895, 0.5643], ["O", 0.8956, 0.3692, 0.4391], ["O", 0.2736, 0.3186, 0.5526], ["O", 0.6363, 0.595, 0.5604], ["O", 0.3065, 0.66, 0.8082], ["Y", 0.0666, 0.5223, 0.7303], ["O", 0.5169, 0.7013, 0.9513], ["O", 0.7388, 0.9911, 0.6642], ["O", 0.8606, 0.3509, 0.9827], ["O", 0.3712, 0.8811, 0.4473], ["Y", 0.8024, 0.9658, 0.5895], ["O", 0.574, 0.194, 0.6821], ["Al", 0.9321, 0.579, 0.84], ["O", 0.1099, 0.7083, 0.7009], ["O", 0.584, 0.3436, 0.8856], ["Y", 0.6097, 0.7896, 0.5335], ["O", 0.4873, 0.0075, 0.7194], ["O", 0.3669, 0.2377, 0.7969], ["O", 0.6808, 0.0854, 0.8957], ["O", 0.0573, 0.4864, 0.4787], ["O", 0.1928, 0.8847, 0.8501], ["O", 0.5443, 0.3543, 0.5349], ["O", 0.9426, 0.1508, 0.6431], ["O", 0.1387, 0.1388, 0.7564], ["Y", 0.1249, 0.9151, 0.5237], ["O", 0.1302, 0.6201, 0.9849], ["Y", 0.4042, 0.5814, 0.7491], ["Al", 0.3342, 0.3077, 0.7488], ["O", 0.0065, 0.9082, 0.7642], ["Y", 0.5468, 0.0002, 0.8545], ["O", 0.7813, 0.2133, 0.4769], ["O", 0.5483, 0.3983, 0.8139], ["O", 0.4606, 0.2773, 0.9595], ["O", 0.6584, 0.6809, 0.6773], ["O", 0.679, 0.8438, 0.8864], ["Al", 0.4446, 0.2937, 0.8464], ["Al", 0.9679, 0.1271, 0.8671], ["Al", 0.3326, 0.7358, 0.5803], ["O", 0.465, 0.391, 0.7335], ["O", 0.6991, 0.9645, 0.5349], ["O", 0.9334, 0.632, 0.6245], ["O", 0.4787, 0.1366, 0.5669], ["O", 0.6131, 0.572, 0.7566], ["O", 0.6836, 0.8073, 0.6036], ["O", 0.2367, 0.4365, 0.7629], ["O", 0.3604, 0.3818, 0.4474], ["Al", 0.7223, 0.6617, 0.7285], ["O", 0.3749, 0.8705, 0.9836], ["O", 0.0216, 0.0306, 0.4766], ["Y", 0.2466, 0.0847, 0.8218], ["Y", 0.2775, 0.4378, 0.6319], ["Y", 0.4754, 0.4694, 0.9337], ["O", 0.1994, 0.7378, 0.4774], ["O", 0.8531, 0.561, 0.7265], ["O", 0.7641, 0.1747, 0.5825]]}, "definitions": "The barrier for holes is the channel's valence edge less the insulator's, and that for electrons is the insulator's conduction edge less the channel's. By our own rule, the glass's valence edge passes over one filled level for every 20 anions, which in oxides usually puts it 0.2 to 0.7 eV under the highest, and with nitrogen can put it further. Its conduction edge passes over up to as many empty levels that are spread over fewer than ten atoms.", "run_times": ["r²SCAN and HSE06 on the channel's crystal in our DFT code (8 atoms): 26 s on 16 vCPUs (Intel Xeon).", "melt, quench and vibrations of the glass with PET-MAD, 6 runs (110 atoms): 1,494 to 2,301 s each on 4 vCPUs (AMD EPYC).", "r²SCAN relaxation of the glass in our DFT code, 6 runs (110 atoms): 90 to 662 s each on 16 vCPUs (AMD EPYC, Intel Xeon).", "levels of the glass in our DFT code, once with HSE06 and twice with dielectric-dependent PBE0, 6 runs (110 atoms): 173 to 328 s each on 16 vCPUs (AMD EPYC, Intel Xeon).", "melt and quench of the insulator on the channel with PET-MAD, 10 runs (224 atoms): 811 to 1,149 s each on 16 vCPUs (AMD EPYC, Intel Xeon).", "r²SCAN relaxation of the stack in our DFT code, 10 runs (224 atoms): 106 to 423 s each on 16 vCPUs (AMD EPYC, Intel Xeon)."]}